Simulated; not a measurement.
{"formula": "CoAl2O4", "space_group": "Fd-3m", "property": "altermagnetism and spin splitting", "method": {"name": "r²SCAN+U (U = 2.3 eV on Co)", "program": "dft", "known_error": "Its classing of a given order agreed with a second analysis for all 137 antiferromagnets in our tests, so it is as sure as the calculated order and structure."}, "notes": ["These values belong to the calculated collinear order, which may well not be the real one, and another order would have others.", "The remaining notes are on the crystal's structure and ground state.", "In our tests on oxides, the gap in r²SCAN with a U missed measured ones by 0.5 eV on average, and was about as often too wide as too narrow.", "r²SCAN+U can choose the wrong magnetic order, or give one to a crystal that really has none."], "values": {"is_altermagnet": false, "largest_spin_moment_within_a_sphere_μB": 2.5}, "measured": ["Measured: ordered moment 2.4 μB (spinel, powder, for Co, 1.6 K, zero-field 59Co NMR with measured hyperfine coupling).", "Measured: ordered moment 1.9 μB (spinel, for Co, collinear, along [001])."], "structure": {"origin_choice": 2, "cell": {"a": 8.107}, "sites": [["Co", "8a", 0.125, 0.125, 0.125], ["Al", "16d", 0.5, 0.5, 0.5], ["O", "32e", 0.2647, 0.2647, 0.2647]], "relaxed_in": "r²SCAN+U (U = 2.3 eV on Co)", "starting_structure": "a calculated one from the Materials Project"}, "ground_state": {"method": "r²SCAN+U", "program": "dft", "energy_above_hull_meV_per_atom": 0, "magnetic_order": "antiferromagnetic"}, "notes_on_the_results": {"notes": ["In the calculated order, spins are opposed in all of the Co–Co pairs at 3.51 Å. The real crystal's pattern can be another.", "It isn't an altermagnet, since an inversion takes one spin's atoms to the other's, which makes the two spins' bands the same at every k-point. None of the orders that were searched is one."]}}